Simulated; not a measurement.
{"formula": "BaRhAsO6", "space_group": "P312", "property": "magnetocrystalline anisotropy and orbital moments", "method": {"name": "r²SCAN with spin–orbit coupling, in the projected form, by second variation, and then self-consistently", "program": "dft", "known_error": "Our tests hardly cover such a crystal, and so don't give its error. r²SCAN has no unique form for spins that can tilt. On 60 random magnets with small cells, in the DFT code but with older PAW data and coarser k-meshes, the spin–orbit part in its multicollinear form, which we trust less, differed from the projected form's by a median of 21%, and had the other sign for 6."}, "notes": ["These values belong to the calculated collinear order, which may well not be the real one, and another order would have others.", "With 4d and 5d ions we have set three insulators against measurements, whose sizes are uncertain by a factor of two or three. For SrRu₂O₆ and NaOsO₃ r²SCAN gave the measured easy axis, but a smaller size, by up to about five times, or fifteen with canting left out. For (NH₄)₂ReF₆, with rubidium standing in for its ammonium, it gave about twice the size that a powder's susceptibility suggests, and the other sign.", "The anisotropy is for 0 K, and includes the dipolar energy. We haven't tested the orbital moments against measurements.", "The remaining notes are on the crystal's structure and ground state.", "r²SCAN can choose the wrong magnetic order, or give one to a crystal that really has none."], "caution": "The crystal's structure or ground state is in some doubt; see the notes after the results.", "structure": {"cell": {"a": 5.068, "c": 5.78}, "sites": [["Ba", "1a", 0, 0, 0], ["Rh", "1d", "1/3", "2/3", 0.5], ["As", "1f", "2/3", "1/3", 0.5], ["O", "6l", 0.3978, 0.016, 0.315]], "relaxed_in": "r²SCAN", "starting_structure": "a calculated one from the Alexandria database"}, "values": {"anisotropy_constant_MJ_per_m3": -5.35, "anisotropy_energy_meV_per_magnetic_atom": -4.3, "easy_plane_at_right_angles_to": "[−0.02 0 1]", "direction_is_clear_of_the_known_error": null, "orbital_moments_μB": {"spins along [−0.02 0 1]": {"Rh": 0.008, "O": 0.006}, "spins along [1 0 0.01]": {"Rh": 0.051, "O": 0.005}}}, "ground_state": {"method": "r²SCAN", "program": "dft", "energy_above_hull_meV_per_atom": 96, "magnetic_order": "antiferromagnetic"}, "notes_on_the_results": {"notes": ["In the calculated order, spins are opposed in 2/3 of the Rh–Rh pairs at 5.07 Å and in none at 5.78 Å. The real crystal's pattern can be another.", "These values may be far off, even in sign, since it is an insulator whose Rh has 3 of one spin's d orbitals, and 1 of the other's, over 80% full. If its 4d or 5d ion has four d electrons, as its orbitals' occupations suggest, spin–orbit coupling may really cancel the moment.", "Spin–orbit coupling is added to the collinear state by second variation, and then self-consistently. In r²SCAN the spin moments within atomic spheres are Rh ±0.87, O ±0.12 μB. Without spin–orbit coupling, and on a rough k-mesh, the gap is about 0.5 eV. With the coupling, the narrowest in the self-consistent runs is 0.48 eV.", "The spins come out lying in the plane at right angles to [−0.02 0 1]. Along [−0.02 0 1] they cost 4.29 meV per magnetic atom more, so K = −5.35 MJ/m³. The order has less symmetry than the crystal, and this is for the domain whose spins are reversed by the shortest step along [110] and kept by that along a.", "In meV per magnetic atom, the energy along [1 0 0.01] less that along [−0.02 0 1] is made of −4.31 from spin–orbit coupling in second variation, +0.02 from making it self-consistent and +0.00 from the dipolar fields between the atoms (without a sample's shape). Half the change in each element's spin–orbit energy is Ba +0.08, Rh −4.83, As +0.03, O +0.08. That splits what two elements cause together equally between them, and would add up to the first part if second order were exact.", "Orbital moments are means over a site's atoms, projected on orthogonalised (Löwdin) atomic orbitals, in second variation, and positive where parallel to the atom's spin.", "The dipolar part is summed over the spin density of the run without spin–orbit coupling. It leaves out each atom's field on itself, taking an atom to be all the points that lie nearest to it.", "In its projected form, r²SCAN sees the spin density only along the direction that is being tested, so a tilt of the spins away from that direction has no exchange field.", "The finest k-mesh has 512 points, with a smearing of 0.05 eV. The directions are compared by their free energies at that smearing. The PAW data and the cutoff, of 594 eV, are the defaults of the DFT code.", "The remaining notes are on the crystal's structure and ground state.", "Without a U, the gap in r²SCAN of a compound with moments on an open d shell can be several times too narrow.", "The ground state leaves out spin–orbit coupling, which is strong on Rh, and can change or remove the moments, and with them the order and any gap."]}, "run_times": {"this_property": ["r²SCAN single point (18 atoms, 64 k-points, spin-polarised): 29 s on 16 vCPUs (Intel Xeon).", "NumPy and SciPy, dipolar sum over the spin density: 13 s on 16 vCPUs (Intel Xeon).", "r²SCAN single point with force-theorem magnetic anisotropy, continued from the converged state, 2 runs (18 atoms, 64 k-points, spin-polarised): 60 s and 3.5 min (512-point k-mesh for the non-self-consistent bands) on 16 vCPUs (Intel Xeon).", "r²SCAN+SOC single point, 4 runs (18 atoms, 512 k-points, non-collinear): 5.5 to 6.2 min each on 16 vCPUs (Intel Xeon), summing to 23 min.", "Together these used 7.5 vCPU-hours."]}}